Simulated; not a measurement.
{"formula": "CsCr5Te8", "space_group": "C2/m", "property": "band gap", "method": {"name": "HSE06, without phonons or spin–orbit coupling", "program": "dft", "known_error": "In our tests HSE06 and r²SCAN disagreed on which magnets are half-metals, as on Co₂MnSi and Co₂FeSi, and we have no test of one spin's gap against measurement."}, "notes": ["HSE06 exaggerates a metal's splitting of the spins, and can make a half-metal of one that really has no such gap, or no moments.", "The calculation keeps the crystal's symmetry, so it could miss a gap that needs orbitals or charges to order, or atoms to pair.", "The remaining notes are on the crystal's structure and ground state.", "r²SCAN+rVV10 can give a metal moments that are too large, or that the real one lacks, and can choose the wrong order.", "r²SCAN's large moments on Cr made several metals' volumes over 5% too large in our tests."], "values": {"band_gap_eV": 0.0, "gap_of_one_spin_eV": 1.44}, "structure": {"cell": {"a": 20.469, "b": 3.993, "c": 9.714, "beta": 104.17}, "sites": [["Cs", "2a", 0, 0, 0], ["Cr", "2d", 0, 0.5, 0.5], ["Cr", "4i", 0.1598, 0, 0.4853], ["Cr", "4i", 0.2041, 0, 0.8318], ["Te", "4i", 0.0735, 0, 0.6583], ["Te", "4i", 0.2607, 0, 0.3418], ["Te", "4i", 0.3291, 0, 0.0076], ["Te", "4i", 0.411, 0, 0.6688]], "relaxed_in": "r²SCAN+rVV10", "starting_structure": "a calculated one from the Materials Project"}, "ground_state": {"method": "r²SCAN+rVV10", "program": "dft", "energy_above_hull_meV_per_atom": 0, "band_gap_eV": 0.0, "band_gap_with_spin_orbit_eV": 0.0, "magnetic_order": "ferromagnetic"}, "notes_on_the_results": {"notes": ["It is a half-metal in HSE06: the minority spin has a gap of 1.44 eV, with the Fermi level about 0.2 eV above the gap's lower edge.", "In r²SCAN+rVV10 it isn't a half-metal."]}, "run_times": {"this_property": ["HSE06 single point with band energies, 2 runs (14 atoms, 60 k-points, bands at 6 k-points, spin-polarised): 9.3 to 9.8 min each on 32 vCPUs (AMD EPYC).", "PBEsol+U single point, 6 runs (14 atoms, 10 k-points, spin-polarised): 13 to 30 s each on 4 vCPUs (AMD EPYC), summing to 2.2 min.", "PBEsol+U search for the lowest filling of the orbitals (14 atoms, 10 k-points, spin-polarised, light settings): 3.0 min on 4 vCPUs (AMD EPYC).", "Together these used 11 vCPU-hours."]}}